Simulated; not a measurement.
{"title": "A matched pair for the selective deposition of HfO₂: HfCl₄, with MeSO₃H as the inhibitor, on W(110) and on SiO₂", "precursor": "HfCl₄ [hafnium tetrachloride]", "inhibitor": "MeSO₃H [methanesulfonic acid]", "co-reactant": "H₂O [water]", "series": ["Selective deposition: HfCl₄ [hafnium tetrachloride], after each inhibitor, on two surfaces. The first is bare W(110), and the second is amorphous SiO₂ with 4.1 OH per nm²"], "method": "Plane-wave PAW DFT, on periodic slabs. Learned potentials quenched any glass and proposed the poses and paths, and r²SCAN+rVV10 refined the lowest, so it gives the structures, bond lengths and charges. The other functionals' energies are single points on those structures, with hybrids only where the slab has a gap. A lower pose or path may exist, and only a few sorts of first reaction were searched. On a layer those were up to three sorts at what is left of the surface, and one attack on the inhibitor.", "known_errors": "Such calculations failed our test of whether they predict a measured selectivity. A kinetic rule, which we fixed beforehand, turned their energies into a call of growth on one surface, on the other, or with no selectivity. It was right for 22 of 50 published cases (44%), where always saying “no selectivity” is right for 25. Of the 25 selective cases it got 6 and had 3 backwards, and it called 9 of the other 25 selective. Where all the functionals agreed it was right for 19 of 38. On 24 further cases it got 11, as does that same guess. This tests the slabs, the energies and that rule together, and says nothing of any one energy's accuracy. The simpler comparisons of rates that are given here weren't tested themselves, and neither they nor the methods' agreement should be read as a forecast of whether or where a film grows. Each surface is one small, ideal patch, which is taken to stay as it is. A rate is that of the most reactive site that was found, however scarce, so a face with few such sites can seem as reactive as one with many. Steps, grain boundaries, dirt, later reactions, the precursor's decomposition in the gas and the growth of nuclei are left out, so a ratio of first steps' rates isn't a film's selectivity. This method's transition states missed our check against measurements: r²SCAN+rVV10 put 18 of 19, mostly of small molecules on silicon and metals, lower against the gas than experiments do, and was off by 0.38 eV on average (76% of their mean size, or 3.7 decades in a rate at 250 °C), and rev-vdW-DF2 by 0.30 eV (59%). A second check judged r²SCAN+rVV10's mean errors by pass marks that we fixed beforehand. Its measurements are mostly of small molecules, and its desorptions mostly of weakly bound ones, near 200 K. The 55 free-energy barriers to desorption from metals were 22% off, mostly too high, which passes, but is no better than guessing one value for all (rev-vdW-DF2 was 30% off, mostly too low, and misses). Without Au and Ag r²SCAN+rVV10's error is 32%, which would miss. The 31 on bare oxides and graphite were 18% off, which passes (rev-vdW-DF2 was 29% off, and misses). The 20 prefactors of desorption were 1.5 decades off, mostly too high, which only just passes, but is no better than guessing one value for all. The 16 free-energy barriers to a first reaction on metals were 26% off, mostly too low, which misses (rev-vdW-DF2 was 26% off, mostly too low, and misses). The 14 free-energy barriers to a layer's decomposition on metals were 51% off, mostly too high, which misses, and is no better than guessing one value for all (rev-vdW-DF2 was 50% off, and misses). The worst was four times too high, in a perfect layer that left its fragments no free site, and 3 more layers gave no value. The 10 chances that a precursor reacts at a collision were 4.2 decades off, too high in 8, which misses, and is no better than guessing one value for all (rev-vdW-DF2 was 4.0 decades off, too high in 8, and misses). About half of those references are our estimates from the dose that saturates a face, whereas the calculation is for its best site. The 12 chances that H₂ or CH₄ reacts at a collision with a metal were 1.6 decades off, too high in 12, which passes (rev-vdW-DF2 was 1.0 decades off, too high in 10, and passes). The 43 full layers' densities were 27% off, which misses. On metals the outcome was right for 42 of 43 molecules that react on heating, and 18 of 27 that leave whole, which misses. Another 5 of its slowest cases hadn't ended. No rate was checked for a precursor of Mo, Ru or Hf, on a native oxide, or for any precursor on a layer. The SiO₂ slab isn't in its lowest form. The values here count from the slab as it was prepared, unless they say otherwise.", "definitions": "Energies are electronic ones, in eV, with no zero-point term. A binding energy, a top and a reaction energy count from the surface and the molecule apart, and are negative where they lie lower. A reaction's top is its highest saddle, or what stands in for one, and its products may lie higher still. Its barrier is that top above the whole molecule's bound state, as it's given. No barrier was searched between that state and the gas or a path's start, so the desorption barrier is taken as the binding's size. A reaction's values are those of the site where its path was followed, and its product may lie lower at another. A table of the fastest reaction's rates takes each method's own fastest at each temperature. But on a layer each reaction's way in from the gas was followed too, and gives the top where it's the harder step. A layer's loss counts from the intact layer, with any co-reactant apart. It's that of one of the better-held molecules, so a weaker one may go sooner, and the last ones later. A method that has no value for it is given r²SCAN+rVV10's in the fates. Those and the uptakes are a freshly dosed layer's, before any co-reactant. A star marks what is bound to the surface, and ·H a molecule or ligand that has taken up a hydrogen.", "rates": {"about": "Rates are by transition-state theory, from each named method's energies on r²SCAN+rVV10's structures, with a value for each temperature. The spread is the range of the methods' logarithms. rev-vdW-DF2 and optB88-vdW are close kin, so their agreement shows little. Gases are ideal, with their translation, rigid rotation, symmetry number and spin. Calculated vibrations are r²SCAN+rVV10's harmonic ones, of the whole molecule and of the surface's light atoms that it engages. A small imaginary one counts as real, and any under 50 cm⁻¹ is raised to that. Vibrations from the clean face are r²SCAN+rVV10's harmonic ones for the same sort of state without the inhibitor, so they leave out any entropy that crowding takes. Estimated vibrations come from a rule of ours, which turns a gas's rigid motions into soft vibrations and is fitted to calculated ones, so their prefactors are only typical ones. On 919 calculated states, most of them outside that fit, it misses the free energy's thermal part by 12% on average (about 13-fold in a rate at 280 °C), and by far more with bulky ligands, so it's shifted to match a like calculated state where there is one. Every site is taken to cover 0.2 nm², to match the calculated one, to ignore its neighbours and to trap each molecule that strikes it while it's empty. Desorption follows from that by detailed balance. “At once” marks a constant over kT/h, about 10¹³ s⁻¹, where this theory fails and no spread is given. A reaction's rate is how fast an unreacted site is converted for good, if that were its only reaction. A product can fall back until its by-product leaves, or until a further step uses it up, which is assumed to take a second. Only the time that a site spends unreacted is counted, so a rate can exceed that step's. A reaction with no barrier, whose product lies below the bound molecule, is taken straight from the gas, with no wait as that molecule, so its rate is an upper limit. A layer's group that leaves as a molecule counts as lost only once it's in the gas. An H atom that splits off an arriving molecule on a metal is assumed not to return. The rate includes the wait for a molecule, so it can't exceed the collisions, and methods that all reach that limit may still differ on the barrier. Tunnelling, other conformers and a weakly bound molecule's free gliding are left out, so the spread isn't the whole error. These are single steps on an ideal face, and not rates of growth.", "celsius": [150, 250, 350], "pressures_Pa": {"precursor": 10, "inhibitor": 100, "co-reactant": 100}}, "surfaces": {"W(110)": {"is": "bare W(110)", "work_function_eV": {"r²SCAN+rVV10": 4.99}}, "SiO₂": {"is": "amorphous SiO₂ with 4.1 OH per nm²", "note": "This is one patch of 1.5 nm² of one glass, whose sites differ from each other and from other patches'. It has strained small rings, and hollows about 5 Å deep.", "slab's_band_edges_from_the_vacuum_eV": {"r²SCAN+rVV10": {"highest_filled": -8.15, "lowest_empty": -1.93}, "HSE06-D3(BJ)": {"highest_filled": -9.09, "lowest_empty": -1.75}}}}, "precursor_on_the_clean_surfaces": {"W(110)": {"cell": "1.13 nm², 64 atoms before the gas, 3×3 k-points and 510 eV", "whole_molecule": {"held_by": "4 bonds between its Hf and the face's W and 3 bonds between its Cl and the face's W", "shortest_distances_Å": {"its Hf to the face's W": 2.76, "its Cl to the face's W": 2.51}, "its_most_stretched_bond": "Hf–Cl, by 10%", "bader_charge_of_the_bound_molecule_e": -0.65, "binding_energy_eV": {"r²SCAN+rVV10": -3.09, "rev-vdW-DF2": -2.74, "optB88-vdW": -2.7, "spread": "0.39 eV (13%)"}, "vibrations": "calculated", "desorption": {"log10_prefactor_per_second_at_250_C": 17.4, "log10_rate_constant_per_second": {"r²SCAN+rVV10": [-18.1, -11.3, -6.7], "rev-vdW-DF2": [-14.0, -8.0, -3.9], "optB88-vdW": [-13.5, -7.6, -3.6], "spread": [4.6, 3.7, 3.1]}}}, "fastest_reaction_by_r²SCAN+rVV10_at_250_C": {"equation": "HfCl₄ → HfCl₃* + Cl*", "doubts": ["Some of these results are doubtful; see the notes after them."], "sort": "scission of its Hf–Cl bond", "lengths_at_its_top_Å": {"Hf–Cl, parting": 3.27}, "bader_charge_of_the_gas's_atoms_at_its_end_e": -1.16, "reaction_energy_eV": {"rev-vdW-DF2": -2.66, "optB88-vdW": -2.48}, "vibrations": "calculated", "log10_prefactor_per_second_at_250_C": 12.2, "notes_on_the_results": {"doubts": ["By r²SCAN+rVV10 at 250 °C its product mostly falls back, so its rate rests on the assumed further step, and would be higher if that is quicker, as when its parts move apart on the metal or one of them desorbs."]}}}, "SiO₂": {"cell": "1.45 nm², 101 atoms before the gas, 1×1 k-points and 540 eV", "whole_molecule": {"held_by": "2 bonds between its Hf and the face's O and 2 hydrogen bonds between its Cl and the face's H", "shortest_distances_Å": {"its Hf to the face's O": 2.32, "its Cl to the face's H": 2.36}, "its_most_stretched_bond": "Hf–Cl, by 6%", "bader_charge_of_the_bound_molecule_e": -0.04, "binding_energy_eV": {"r²SCAN+rVV10": -1.32, "rev-vdW-DF2": -1.03, "optB88-vdW": -1.28, "HSE06-D3(BJ)": -1.36, "ωB97M-V": -1.44, "spread": "0.41 eV (31%)"}, "vibrations": "calculated", "desorption": {"log10_prefactor_per_second_at_250_C": 17.4, "log10_rate_constant_per_second": {"r²SCAN+rVV10": [3.0, 5.7, 7.6], "rev-vdW-DF2": [6.4, 8.5, 9.9], "optB88-vdW": [3.5, 6.2, 8.0], "HSE06-D3(BJ)": [2.5, 5.4, 7.3], "ωB97M-V": [1.6, 4.6, 6.7], "spread": [4.8, 3.9, 3.2]}}}, "fastest_reaction_by_r²SCAN+rVV10_at_250_C": {"equation": "O–H* + HfCl₄ → O–HfCl₃* + HCl", "sort": "exchange of its Cl with the face's O–H", "lengths_at_its_top_Å": {"O–H, parting": 1.39, "H–Cl, forming": 1.43, "Hf–O, forming": 2.1}, "reaction_energy_with_the_by_product_in_the_gas_eV": {"r²SCAN+rVV10": -0.56, "rev-vdW-DF2": -0.43, "optB88-vdW": -0.59, "HSE06-D3(BJ)": -0.66, "ωB97M-V": -0.67, "spread": "0.24 eV (43%)"}, "desorption_barrier_of_the_by_product_eV": {"r²SCAN+rVV10": 0.5, "rev-vdW-DF2": 0.4, "optB88-vdW": 0.49, "HSE06-D3(BJ)": 0.43, "ωB97M-V": 0.49, "spread": "0.10 eV (20%)"}, "vibrations": "calculated", "log10_prefactor_per_second_at_250_C": 12.5}}}, "inhibitor_on_the_clean_surfaces": {"W(110)": {"cell": "1.13 nm², 64 atoms before the gas, 3×3 k-points and 540 eV", "doubts": ["Some of these results are doubtful; see the notes after them."], "whole_molecule": {"held_by": "1 bond between its O and the face's W", "shortest_distances_Å": {"its O to the face's W": 2.15}, "its_most_stretched_bond": "O–H, by 7%", "bader_charge_of_the_bound_molecule_e": -0.16, "binding_energy_eV": {"r²SCAN+rVV10": -1.2, "rev-vdW-DF2": -1.01, "optB88-vdW": -1.05, "spread": "0.19 eV (16%)"}, "vibrations": "calculated", "desorption": {"log10_prefactor_per_second_at_250_C": 17.2, "log10_rate_constant_per_second": {"r²SCAN+rVV10": [3.2, 5.9, 7.7], "rev-vdW-DF2": [5.5, 7.7, 9.2], "optB88-vdW": [5.0, 7.3, 8.9], "spread": [2.3, 1.8, 1.5]}}}, "fastest_reaction_by_r²SCAN+rVV10_at_250_C": {"equation": "MeSO₃H → O₃SMe* + H*, by O–H scission", "doubts": ["Some of these results are doubtful; see the notes after them."], "sort": "scission of its O–H bond", "bader_charge_of_the_gas's_atoms_at_its_end_e": -1.26, "reaction_energy_eV": {"r²SCAN+rVV10": -3.18, "rev-vdW-DF2": -2.77, "optB88-vdW": -2.82, "spread": "0.41 eV (13%)"}, "vibrations": "calculated", "notes_on_the_results": {"doubts": ["No barrier was found on the path to its product, so its rate is an upper limit.", "Its reaction energy is that of a lower form of the product, to which no way was calculated."]}}, "other_reactions": [{"equation": "MeSO₃H → CH₃O₃S* + H*, by C–H scission", "doubts": ["Some of these results are doubtful; see the notes after them."], "r²SCAN+rVV10": {"reaction_energy_eV": -2.25}, "notes_on_the_results": {"doubts": ["Another proposed path, which might be lower, came to nothing in DFT.", "Its reaction energy is that of a lower form of the product, to which no way was calculated."]}}], "notes_on_the_results": {"doubts": ["The search for poses also met a reacted state (MeSO₃H → CH₃SO₃* + H*) at about -3.5 eV in r²SCAN+rVV10, below the bound molecule and every product on the surface that is given. No path to it is given, so the molecule may be held more firmly than these values and rates suggest."]}}, "SiO₂": {"cell": "1.45 nm², 101 atoms before the gas, 1×1 k-points and 540 eV", "whole_molecule": {"held_by": "1 hydrogen bond between its H and the face's O and 2 hydrogen bonds between its O and the face's H", "shortest_distances_Å": {"its H to the face's O": 1.59, "its O to the face's H": 1.75}, "its_most_stretched_bond": "O–H, by 4%", "bader_charge_of_the_bound_molecule_e": -0.02, "binding_energy_eV": {"r²SCAN+rVV10": -1.24, "rev-vdW-DF2": -1.16, "optB88-vdW": -1.35, "HSE06-D3(BJ)": -1.32, "ωB97M-V": -1.25, "spread": "0.19 eV (15%)"}, "vibrations": "calculated", "desorption": {"log10_prefactor_per_second_at_250_C": 18.2, "log10_rate_constant_per_second": {"r²SCAN+rVV10": [4.4, 7.1, 8.9], "rev-vdW-DF2": [5.4, 7.8, 9.5], "optB88-vdW": [3.1, 6.0, 8.0], "HSE06-D3(BJ)": [3.4, 6.2, 8.1], "ωB97M-V": [4.3, 7.0, 8.8], "spread": [2.3, 1.8, 1.5]}}}, "fastest_reaction_by_r²SCAN+rVV10_at_250_C": {"equation": "OH* + MeSO₃H → O₃SMe* + H₂O", "sort": "condensation of its O–H with the face's O–H group", "lengths_at_its_top_Å": {"O–H, parting": 1.3, "Si–O, parting": 1.74, "H–O, forming": 1.12, "Si–O, forming": 2.12}, "reaction_energy_with_the_by_product_in_the_gas_eV": {"r²SCAN+rVV10": -0.4, "rev-vdW-DF2": -0.35, "optB88-vdW": -0.44, "HSE06-D3(BJ)": -0.45, "ωB97M-V": -0.42, "spread": "0.10 eV (25%)"}, "desorption_barrier_of_the_by_product_eV": {"r²SCAN+rVV10": 0.44, "rev-vdW-DF2": 0.35, "optB88-vdW": 0.39, "HSE06-D3(BJ)": 0.37, "ωB97M-V": 0.43, "spread": "0.09 eV (20%)"}, "vibrations": "calculated", "log10_prefactor_per_second_at_250_C": 11.0}, "other_reactions": [{"equation": "MeSO₃H → O₃SMe* + H*, by O–H scission, opening one of the face's Si–O bonds", "r²SCAN+rVV10": {"reaction_energy_eV": -1.16}, "notes_on_the_results": {"doubts": ["At 250 °C its product mostly falls back.", "A path with a saddle 0.14 eV lower was passed over, for its poorer product or its other stages."]}}]}}, "inhibitor_layers": {"W(110)": {"form": "a layer of CH₃SO₃ from MeSO₃H, held by O–W bonds (MeSO₃H → CH₃SO₃* + ½ H₂)", "molecules_in_the_cell": 9, "molecules_per_nm2": 6.1, "height_Å": 5.0, "bonds_to_the_face": {"O–W": {"for_each_molecule": 2.3, "mean_Å": 2.17}, "S–W": {"for_each_molecule": 0.2, "mean_Å": 3.0}}, "share_of_the_face_hidden_from_above": 0.99, "widest_opening_from_above_Å": 0.4, "widest_opening_with_one_missing_Å": 0.6, "energy_of_adding_the_first_eV": {"r²SCAN+rVV10": -2.68, "rev-vdW-DF2": -2.42, "optB88-vdW": -2.52, "spread": "0.26 eV (10%)"}, "loss_by_heat": {"equation": "CH₃O₃S* → CH₃O₂S* + O*", "doubts": ["An acid's layer on a metal may also decompose by C–H scission, which wasn't searched, and so may go far sooner than this.", "Some of these results are doubtful; see the notes after them."], "reaction_energy_eV": {"r²SCAN+rVV10": -0.95, "rev-vdW-DF2": -1.01, "optB88-vdW": -0.98, "spread": "0.06 eV (6%)"}, "vibrations": "calculated and estimated", "log10_rate_of_crossing_its_top_per_molecule_per_second": {"r²SCAN+rVV10": [-4.0, -0.7, 1.6], "rev-vdW-DF2": [0.1, 2.7, 4.5], "optB88-vdW": [0.5, 3.0, 4.7], "spread": [4.5, 3.7, 3.1]}, "notes_on_the_results": {"doubts": ["In CH₃O₃S* → CH₃O₂S* + O* nothing was followed to the gas. Its products lie where the path ended, which may be far above their lowest places. So the molecule may decompose nearly as fast as it crosses that top."]}}, "loss_by_H₂O": {"equation": "CH₃O₃S* + H₂O → MeSO₃H + OH*", "doubts": ["Some of these results are doubtful; see the notes after them."], "reaction_energy_with_the_by_product_in_the_gas_eV": {"r²SCAN+rVV10": 0.71, "rev-vdW-DF2": 0.45, "optB88-vdW": 0.62, "spread": "0.26 eV (37%)"}, "vibrations": "calculated", "log10_rate_per_molecule_per_second": {"r²SCAN+rVV10": [-10.3, -5.8, -3.5], "rev-vdW-DF2": [-11.7, -6.9, -4.3], "optB88-vdW": [-10.9, -6.4, -3.7], "spread": [1.4, 1.1, 0.8]}, "notes_on_the_results": {"doubts": ["Another proposed path, which might be lower, came to nothing in DFT.", "A stretch of its way has no located saddle, and a higher one may lie there.", "This is of H₂O's binding. The face has rearranged under the bound molecule, in that 1 of its W–O bonds parted. The binding includes that, and no barrier to it was searched for.", "The layer is crowded, in that its weakest molecule gains 2.0 eV less than a lone one in r²SCAN+rVV10. Any one molecule's loss can relieve that, so a fast loss may only thin the layer."]}}}, "SiO₂": {"form": "a layer of CH₃SO₃ from MeSO₃H, held by O–Si bonds, in place of some of the face's OH (MeSO₃H + OH* → CH₃SO₃* + H₂O)", "molecules_in_the_cell": 5, "molecules_per_nm2": 3.4, "height_Å": 2.5, "bonds_to_the_face": {"O–Si": {"for_each_molecule": 1.0, "mean_Å": 1.65}}, "hydrogen_bonds": {"the face's O–H to its O": {"for_each_molecule": 0.2, "mean_Å": 1.81}}, "share_of_the_face_hidden_from_above": 0.73, "widest_opening_from_above_Å": 3.4, "widest_opening_with_one_missing_Å": 4.1, "face's_protons_left_in_the_cell": {"O–H": 1}, "energy_of_adding_the_first_eV": {"r²SCAN+rVV10": -0.46, "rev-vdW-DF2": -0.4, "optB88-vdW": -0.51, "HSE06-D3(BJ)": -0.53, "ωB97M-V": -0.5, "spread": "0.13 eV (28%)"}, "loss_by_heat": {"equation": "CH₃O₃S* + H* → MeSO₃H", "doubts": ["Some of these results are doubtful; see the notes after them."], "reaction_energy_with_the_by_product_in_the_gas_eV": {"r²SCAN+rVV10": 1.88, "rev-vdW-DF2": 1.63, "optB88-vdW": 1.84, "HSE06-D3(BJ)": 1.91, "ωB97M-V": 1.87, "spread": "0.28 eV (15%)"}, "vibrations": "calculated", "log10_rate_per_molecule_per_second": {"r²SCAN+rVV10": [-3.0, 1.0, 3.7], "rev-vdW-DF2": [-0.1, 3.4, 5.5], "optB88-vdW": [-2.6, 1.4, 4.0], "HSE06-D3(BJ)": [-3.4, 0.7, 3.4], "ωB97M-V": [-2.9, 1.1, 3.7], "spread": [3.3, 2.7, 2.1]}, "notes_on_the_results": {"doubts": ["A stretch of its way has no located saddle, and a higher one may lie there.", "The step CH₃O₃S* + H* → MeSO₃H uses up a cell's 1 remaining acidic H, so by itself it can take at most 1 of its 5 molecules, and only thins the layer.", "The layer is crowded, in that its weakest molecule gains 0.5 eV less than a lone one in r²SCAN+rVV10. Any one molecule's loss can relieve that, so a fast loss may only thin the layer."]}}, "loss_by_H₂O": {"equation": "CH₃O₃S* + H₂O → MeSO₃H + OH*", "doubts": ["Some of these results are doubtful; see the notes after them."], "reaction_energy_with_the_by_product_in_the_gas_eV": {"r²SCAN+rVV10": 0.47, "rev-vdW-DF2": 0.43, "optB88-vdW": 0.57, "HSE06-D3(BJ)": 0.57, "ωB97M-V": 0.56, "spread": "0.14 eV (30%)"}, "the_same_with_the_product_settled_to_a_lower_form_which_the_rates_do_not_use_eV": {"r²SCAN+rVV10": 0.24, "rev-vdW-DF2": 0.18, "optB88-vdW": 0.31, "HSE06-D3(BJ)": 0.3, "ωB97M-V": 0.31, "spread": "0.13 eV (54%)"}, "vibrations": "calculated", "log10_rate_per_molecule_per_second": {"r²SCAN+rVV10": [-2.7, -2.1, -1.6], "rev-vdW-DF2": [-4.4, -3.4, -2.7], "optB88-vdW": [-3.8, -2.9, -2.3], "HSE06-D3(BJ)": [-4.9, -3.8, -3.0], "ωB97M-V": [-3.6, -2.8, -2.2], "spread": [2.2, 1.7, 1.4]}, "notes_on_the_results": {"doubts": ["The layer is crowded, in that its weakest molecule gains 0.5 eV less than a lone one in r²SCAN+rVV10. Any one molecule's loss can relieve that, so a fast loss may only thin the layer."]}}}}, "precursor_on_a_full_layer": {"W(110)": {"note": "These take the layer as given, though r²SCAN+rVV10 doesn't show it to stay at 350 °C.", "cell": "1.48 nm², with 156 atoms in the slab and its layer, 2×2 k-points and a cutoff of 540 eV", "whole_molecule": {"held_by": "bonding of its Hf to an inhibitor's O", "shortest_distances_Å": {"its Hf to an inhibitor's O": 2.2}, "height_of_its_Hf_above_the_undisturbed_layer's_highest_heavy_atom_Å": 2.3, "bader_charge_of_the_bound_molecule_e": -0.08, "binding_energy_eV": {"r²SCAN+rVV10": -1.1, "rev-vdW-DF2": -0.92, "optB88-vdW": -1.13, "spread": "0.21 eV (19%)"}, "vibrations": "estimated", "desorption": {"log10_prefactor_per_second_at_250_C": 18.3, "log10_rate_constant_per_second": {"r²SCAN+rVV10": [5.9, 8.3, 9.9], "rev-vdW-DF2": [8.0, 10.0, 11.3], "optB88-vdW": [5.5, 8.0, 9.6], "spread": [2.5, 2.0, 1.7]}}}, "other_reactions": [{"equation": "[CH₃O₃S]* + HfCl₄ → Cl* + [CH₃O₃S]HfCl₃*, where the inhibitor's group is in square brackets", "doubts": ["Some of these results are doubtful; see the notes after them."], "notes_on_the_results": {"doubts": ["Its product is a neutral HfCH₃SO₃Cl₃ with no bond to the face or the layer, which could desorb. That wasn't calculated, so its rate isn't that of anything's staying, and leaves out any escape before that product falls back."]}}]}, "SiO₂": {"note": "These take the layer as given, though r²SCAN+rVV10 doesn't show it to stay at 250 or 350 °C.", "cell": "1.45 nm², with 131 atoms in the slab and its layer, 1×1 k-points and a cutoff of 540 eV", "whole_molecule": {"held_by": "bonding of its Hf to an inhibitor's O", "shortest_distances_Å": {"its Hf to an inhibitor's O": 2.21}, "height_of_its_Hf_above_the_undisturbed_layer's_highest_heavy_atom_Å": -0.2, "bader_charge_of_the_bound_molecule_e": -0.07, "binding_energy_eV": {"r²SCAN+rVV10": -1.33, "rev-vdW-DF2": -0.99, "optB88-vdW": -1.27, "HSE06-D3(BJ)": -1.39, "ωB97M-V": -1.51, "spread": "0.52 eV (39%)"}, "vibrations": "estimated", "desorption": {"log10_prefactor_per_second_at_250_C": 18.7, "log10_rate_constant_per_second": {"r²SCAN+rVV10": [3.4, 6.3, 8.3], "rev-vdW-DF2": [7.4, 9.6, 11.0], "optB88-vdW": [4.1, 6.9, 8.8], "HSE06-D3(BJ)": [2.7, 5.8, 7.8], "ωB97M-V": [1.2, 4.6, 6.8], "spread": [6.2, 5.0, 4.2]}}}, "fastest_reaction_by_r²SCAN+rVV10_at_250_C": {"equation": "[CH₃O₃S]* + HfCl₄ → Cl* + [CH₃O₃S]HfCl₃, where the inhibitor's group is in square brackets", "doubts": ["Some of these results are doubtful; see the notes after them."], "sort": "an attack at the O that anchors the inhibitor, with a ligand going to the face's Si", "lengths_at_its_top_Å": {"Hf–Cl, parting": 2.67, "O–Si, parting": 1.94, "Hf–O, forming": 2.75, "Cl–Si, forming": 2.24}, "reaction_energy_with_the_by_product_in_the_gas_eV": {"r²SCAN+rVV10": 0.28, "rev-vdW-DF2": 0.26, "optB88-vdW": 0.43, "HSE06-D3(BJ)": 0.33, "ωB97M-V": 0.31, "spread": "0.17 eV (61%)"}, "vibrations": "calculated and estimated", "log10_prefactor_per_second_at_250_C": 13.1, "notes_on_the_results": {"doubts": ["The surface without what leaves was built afresh from the undisturbed layer, which gave a lower form than the search's own. No path to that form was searched."]}}, "other_reactions": [{"equation": "O–H* + HfCl₄ → O–HfCl₃* + HCl", "r²SCAN+rVV10": {"reaction_energy_with_the_by_product_in_the_gas_eV": -0.19}}]}}, "precursor_on_a_layer_with_one_molecule_missing": {"W(110)": {"note": "These take the layer as given, though r²SCAN+rVV10 doesn't show it to stay at 350 °C.", "cell": "1.48 nm², with 148 atoms in the slab and its layer, 2×2 k-points and a cutoff of 540 eV", "whole_molecule": {"held_by": "bonding of its Hf to an inhibitor's O", "shortest_distances_Å": {"its Hf to an inhibitor's O": 2.17}, "height_of_its_Hf_above_the_undisturbed_layer's_highest_heavy_atom_Å": 2.1, "bader_charge_of_the_bound_molecule_e": -0.06, "binding_energy_eV": {"r²SCAN+rVV10": -1.28, "rev-vdW-DF2": -1.08, "optB88-vdW": -1.3, "spread": "0.22 eV (17%)"}, "vibrations": "estimated", "desorption": {"log10_prefactor_per_second_at_250_C": 18.3, "log10_rate_constant_per_second": {"r²SCAN+rVV10": [3.7, 6.5, 8.4], "rev-vdW-DF2": [6.1, 8.5, 10.0], "optB88-vdW": [3.6, 6.4, 8.3], "spread": [2.5, 2.1, 1.7]}}}, "other_reactions": [{"equation": "[CH₃O₃S]* + HfCl₄ → Cl* + [CH₃O₃S]HfCl₃*, where the inhibitor's group is in square brackets", "doubts": ["Some of these results are doubtful; see the notes after them."], "r²SCAN+rVV10": {"reaction_energy_eV": -0.61}, "notes_on_the_results": {"doubts": ["At 250 °C its product mostly falls back.", "Its saddle wasn't followed down to the reactants and the products."]}}]}, "SiO₂": {"note": "These take the layer as given, though r²SCAN+rVV10 doesn't show it to stay at 250 or 350 °C.", "cell": "1.45 nm², with 125 atoms in the slab and its layer, 1×1 k-points and a cutoff of 540 eV", "whole_molecule": {"held_by": "bonding of its Hf to an inhibitor's O", "shortest_distances_Å": {"its Hf to an inhibitor's O": 2.23}, "height_of_its_Hf_above_the_undisturbed_layer's_highest_heavy_atom_Å": -0.1, "bader_charge_of_the_bound_molecule_e": -0.06, "binding_energy_eV": {"r²SCAN+rVV10": -1.24, "rev-vdW-DF2": -0.89, "optB88-vdW": -1.16, "HSE06-D3(BJ)": -1.26, "ωB97M-V": -1.41, "spread": "0.52 eV (42%)"}, "vibrations": "estimated", "desorption": {"log10_prefactor_per_second_at_250_C": 17.9, "log10_rate_constant_per_second": {"r²SCAN+rVV10": [3.2, 6.0, 7.9], "rev-vdW-DF2": [7.3, 9.3, 10.7], "optB88-vdW": [4.1, 6.8, 8.6], "HSE06-D3(BJ)": [2.9, 5.8, 7.7], "ωB97M-V": [1.1, 4.3, 6.5], "spread": [6.2, 5.0, 4.2]}}}, "fastest_reaction_by_r²SCAN+rVV10_at_250_C": {"equation": "O–H* + HfCl₄ → O–HfCl₃* + HCl", "sort": "exchange of its Cl with the face's O–H", "lengths_at_its_top_Å": {"O–H, parting": 1.54, "H–Cl, forming": 1.37, "Hf–O, forming": 2.11}, "reaction_energy_with_the_by_product_in_the_gas_eV": {"r²SCAN+rVV10": -0.46, "rev-vdW-DF2": -0.28, "optB88-vdW": -0.52, "HSE06-D3(BJ)": -0.56, "ωB97M-V": -0.62, "spread": "0.34 eV (74%)"}, "desorption_barrier_of_the_by_product_eV": "The products lie under 0.1 eV higher apart than where the path ended, which may be a strained state.", "vibrations": "calculated and from the clean face and estimated", "log10_prefactor_per_second_at_250_C": 13.1}, "other_reactions": [{"equation": "[CH₃O₃S]* + HfCl₄ → Cl* + [CH₃O₃S]HfCl₃, where the inhibitor's group is in square brackets", "doubts": ["Some of these results are doubtful; see the notes after them."], "notes_on_the_results": {"doubts": ["Its saddle wasn't followed down to the reactants and the products."]}}]}}, "comparison": {"about": "These are calculated steps on ideal slabs, and no forecast of whether or where a film grows, even where the methods agree. A rule that we built on such steps called 22 of 50 published cases of selective deposition rightly (44%), where always saying “no selectivity” gets 25. What follows comes from the same states as the rates above. The precursor's uptake is how often an empty site gains it for at least a second. Where the bound molecule stays that long, every collision is assumed to count, less any that a calculated saddle before that state turns back. Otherwise it's the collisions times the chance of its likeliest reaction that leaves its central atom there. It has a range where a product can fall back or carry that atom off, or where the whole molecule, if it ignored its neighbours, would fill most sites but leaves within a second, as the further step that uses that state up takes a second or no time. Where r²SCAN+rVV10 has a by-product leave within that second, its calculated exit is the further step, and gives no range. By our own criterion the inhibitor stays where a lone molecule takes the layer's form within 100 s at 100 Pa, and then can't return to the gas within a second. A form that loses an H to a metal, or an acidic one to a bare metallic nitride's N or a metal's adsorbed O (whose hop to the metal is assumed), stays instead unless it's over 0.2 eV uphill in free energy, with that H adsorbed or gone as H₂ at 0.1 Pa, and always where we lack the H's energy. The layer is then taken to be complete, unless heat removes one of its molecules, or takes one over the top of a scission on a metal (other than a β hydrogen's), within a second, which may only thin it, and the precursor then has no rate. Nor has it where a form that wouldn't last crosses such a top, or loses one of two fragments other than H, sooner than it returns to the gas. Otherwise, where no form stays the surface is taken to be clean, though a few molecules may still break there, and where only another form does, whose layer wasn't calculated, the precursor has no rate. A layer is full by our own cut-off on what a further molecule gains, and a missing molecule's site is as it was before the inhibitor came. Further bonds, cross-links and reactions of a molecule's leftover ligands are left out, and only a few sorts of loss were searched. A form that has given off a by-product is assumed not to return, though on a hydroxylated oxide it might, by taking a neighbouring OH's proton.", "the_inhibitor's_fate": {"W(110)": {"note": "These leave out a possible way of decomposing, which wasn't searched.", "r²SCAN+rVV10": ["stays", "stays", "thins or decomposes"], "rev-vdW-DF2": ["thins or decomposes", "thins or decomposes", "thins or decomposes"], "optB88-vdW": ["thins or decomposes", "thins or decomposes", "thins or decomposes"]}, "SiO₂": {"r²SCAN+rVV10": ["stays", "is thinned by heat", "is thinned by heat"], "rev-vdW-DF2": ["stays", "is thinned by heat", "is thinned by heat"], "optB88-vdW": ["stays", "is thinned by heat", "is thinned by heat"], "HSE06-D3(BJ)": ["stays", "is thinned by heat", "is thinned by heat"], "ωB97M-V": ["stays", "is thinned by heat", "is thinned by heat"]}}, "log10_of_the_precursor's_uptake_on_W(110)_over_that_on_SiO₂": {"without the inhibitor": {"r²SCAN+rVV10": [0.0, 0.0, 0.0], "rev-vdW-DF2": [0.1, 0.4, 1.0], "optB88-vdW": [0.0, 0.0, 0.1], "spread": [0.1, 0.4, 1.0]}}, "at_250_C": {"the inhibitor": "By r²SCAN+rVV10, on W(110) the inhibitor stays, and on SiO₂ it is thinned by heat. On W(110) heat breaks up a better-held molecule of the layer in very roughly 10^1 s (CH₃O₃S* → CH₃O₂S* + O*, -1.0 eV), though its fragments may rejoin. What that leaves can differ from the calculated gap. On W(110) the layer may decompose far sooner than calculated, by a scission that wasn't searched. On SiO₂ heat removes a better-held molecule of the layer in very roughly 10^-1 s (CH₃O₃S* + H* → MeSO₃H, +1.9 eV), but that uses up the acidic H, and so only thins it. What that leaves can differ from the calculated gap. On SiO₂ H₂O removes a better-held molecule of the layer in about 10^2 s (CH₃O₃S* + H₂O → MeSO₃H + OH*, +0.5 eV). What that leaves can differ from the calculated gap. By rev-vdW-DF2 and optB88-vdW, on W(110) it thins or decomposes.", "without the inhibitor": "By r²SCAN+rVV10, on W(110) the precursor binds by 3.1 eV and stays, and is assumed to be taken up at every collision, which is an upper limit, as any barrier on its way in is left out. On SiO₂ the precursor is taken up by reacting (O–H* + HfCl₄ → O–HfCl₃* + HCl), at about 10^4 s⁻¹. Its calculated uptake is within tenfold on the two by all 3 methods. It's over 1 s⁻¹ on both by all 3 methods."}}}